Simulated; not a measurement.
{"formula": "ZnUO4", "space_group": "Cmmm", "property": "band gap", "method": {"name": "HSE06, without phonons or spin–orbit coupling, but for the values that name the coupling", "program": "dft", "known_error": "In our three tests on gaps that end in an empty f level, HSE06 without spin–orbit coupling lay 0 to 1.1 eV above the measured optical gap."}, "notes": ["HSE06's band edges were sought on its k-mesh, at points where the ground state's bands lie at or near their edges, and where its own levels pointed to a narrower gap. So a place that symmetry doesn't fix is usually taken from those bands, and is only rough.", "The change that spin–orbit coupling makes to the gap is from HSE06 made self-consistent with it.", "Coordinates of k are in the reciprocal axes of the conventional cell."], "structure": {"cell": {"a": 6.578, "b": 6.469, "c": 3.528}, "sites": [["Zn", "2a", 0, 0, 0], ["U", "2c", 0.5, 0, 0.5], ["O", "4h", 0.2062, 0, 0.5], ["O", "4i", 0, 0.3026, 0]], "relaxed_in": "r²SCAN", "starting_structure": "a guess, made by putting other elements into another crystal's structure, and relaxing or resizing it with learned potentials"}, "values": {"band_gap_eV": 3.68, "gap_type": "indirect", "valence_top_at": "near k = (0, 0.47, 0)", "conduction_bottom_at": "zone-boundary point k = (1, 0, 0.5)", "least_direct_gap_eV": 3.77, "least_direct_gap_at": "near k = (0, 0.47, 0)", "band_gap_with_spin_orbit_eV": 3.35, "least_direct_gap_with_spin_orbit_eV": 3.45}, "ground_state": {"method": "r²SCAN", "program": "dft", "energy_above_hull_meV_per_atom": 0, "band_gap_eV": 2.03, "band_gap_with_spin_orbit_eV": 1.77, "magnetic_order": "none"}, "run_times": {"this_property": ["HSE06 single point with band energies, 2 runs (6 atoms): 12 s (54 k-points, bands at 3 k-points) and 21 s (128 k-points, bands at 2 k-points) on 16 vCPUs.", "HSE06+SOC single point with band energies (6 atoms, 54 k-points, bands at 3 k-points): 57 s on 16 vCPUs (AMD EPYC).", "Together these used 24 vCPU-minutes."]}}